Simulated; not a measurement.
{"formula": "Cs2NiICl6", "space_group": "I4/mmm", "property": "magnetic ground state among collinear orders", "method": {"name": "r²SCAN+U+rVV10 (U = 2.4 eV on Ni)", "program": "dft", "known_error": "On oxides and halides with a U in our tests, it told rightly whether a magnet has a net moment or is an antiferromagnet in 158 of 184, missed measured ordered moments by 0.3 μB on average, and gave an order to 10 of 11 that really have none. Its competing phases and elements may have used any of our builds. Put on one zero, their energies agreed within 0.13 meV per atom in nine of ten, but about one magnetic run in fifty ended in another state."}, "notes": ["The moments are spins alone, and a site's is that within a sphere whose radius is about 0.4 of its atom's shortest bond.", "A label such as Cl1 counts that element's sites, in the structure's order.", "The values with spin–orbit coupling rest on a further run, with no atom moved and the spins started along c. All the others leave it out.", "The ground state's two gaps alone don't show whether spin–orbit coupling has inverted the bands."], "caution": "Some of these results are doubtful; see the notes after them.", "structure": {"cell": {"a": 7.746, "c": 10.269}, "sites": [["Cs", "4d", 0, 0.5, 0.25], ["Ni", "2a", 0, 0, 0], ["I", "2b", 0, 0, 0.5], ["Cl", "4e", 0, 0, 0.2553], ["Cl", "8h", 0.2066, 0.2066, 0]], "relaxed_in": "r²SCAN+U+rVV10 (U = 2.4 eV on Ni)", "starting_structure": "a calculated one from the Alexandria database"}, "values": {"magnetic_order": "antiferromagnetic", "kind_of_order_is_decided_in_this_method": true, "net_moment_μB_per_formula_unit": 0.0, "site_moments_μB": {"Ni": [1.41, -1.41], "I": [0.18, -0.18], "Cl1": [0.04, -0.04], "Cl2": [0.04, -0.04]}, "with_spin_orbit": {"sizes_of_spin_moments_μB": {"Ni": 1.44, "I": 0.2}}, "without_it_on_the_same_k_points": {"sizes_of_spin_moments_μB": {"Ni": 1.43, "I": 0.19}}, "list_of_orders": [{"order": "the ground state's order (spins opposed in all of the Ni–Ni pairs at 7.51 Å)", "energy_meV_per_magnetic_atom": -3.2}, {"order": "parallel spins", "energy_meV_per_magnetic_atom": 0}, {"order": "spins opposed in half of the Ni–Ni pairs at 7.51 Å", "energy_meV_per_magnetic_atom": 10.7}, {"order": "no moments", "energy_meV_per_magnetic_atom": 735}]}, "ground_state": {"method": "r²SCAN+U+rVV10", "program": "dft", "energy_above_hull_meV_per_atom": 131}, "notes_on_the_results": {"notes": ["By their coarse meshes of k-points, the list's energies can be several meV off.", "Spins are opposed in all of the Ni–Ni pairs at 7.51 Å and in none at 7.75 Å. The spins form alternating (001) layers, 5.1 Å apart. With its spins parallel, the net moment is 1.00 μB per formula unit, which counts the spin outside the spheres too.", "This is the lowest state found from four collinear starts. The list's distances and energies, per Ni, are from rougher runs with fewer k-points, on the structure relaxed from parallel spins. With the full k-points, and relaxed only where that promised a gain, this state lies 5.2 meV per Ni below parallel spins. Relaxing this order promised next to no gain, so its structure is the one to which the parallel start relaxed.", "The electrons with a U may settle in several states, and this is the lowest that a search found in this cell.", "The crystal comes out as a metal with its U, which suits insulators: a U favours moments, and an order of charges or orbitals that would open a gap can be missed."]}}